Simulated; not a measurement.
{"formula": "Ca(OH)Cl", "space_group": "P6_3mc", "property": "dielectric response", "method": {"name": "r²SCAN perturbation theory, at 0 K", "program": "dft", "known_error": "In our tests against measurements, in r²SCAN, electronic permittivities of main-group and closed-shell compounds were typically 4% too high (65 crystals), and static ones under 20 were 4% off (85, mostly measured at room temperature), but no tested crystal was molecular or hydrogen-bonded."}, "notes": ["Harmonic stretches of bonds to H lie several per cent above the real ones.", "Any group that turns in the real crystal, and would add to the static permittivity, is held here in one orientation.", "The indices and the reflectance, at normal incidence, hold well below the gap and above the vibrations, and the polarisability is by Clausius and Mossotti's relation. A single permittivity is a mean over directions, and the single index and the reflectance follow from the mean electronic permittivity. The principal indices are listed lowest first, and the birefringence is their spread.", "Tensors have x along a and y in the plane of a and b, and a Born tensor is that of the atom at its site's listed position, with a row for each direction of the field.", "The listed frequencies are harmonic, at Γ and transverse, with each degenerate set given once. Stability away from Γ wasn't calculated.", "The static permittivity is for a cell that keeps its shape, so it leaves out any part from a piezoelectric strain.", "The remaining notes are on the crystal's structure and ground state.", "The gap in r²SCAN is typically 20 to 30% too narrow, by our tests."], "structure": {"cell": {"a": 3.866, "c": 9.81}, "sites": [["Ca", "2b", "1/3", "2/3", 0], ["O", "2a", 0, 0, 0.0667], ["H", "2a", 0, 0, 0.1652], ["Cl", "2b", "1/3", "2/3", 0.3164]], "relaxed_in": "r²SCAN", "starting_structure": "a calculated one from the Materials Project"}, "values": {"static_permittivity": 6.71, "electronic_permittivity": 2.77, "ionic_permittivity": 3.94, "refractive_index": 1.66, "principal_refractive_indices": [1.651, 1.67, 1.67], "birefringence": 0.019, "reflectance_below_the_gap": 0.062, "electronic_polarisability_Å3_per_formula_unit": 5.62, "static_permittivity_tensor": [[6.99, 0, 0], [0, 6.99, 0], [0, 0, 6.16]], "electronic_permittivity_tensor": [[2.79, 0, 0], [0, 2.79, 0], [0, 0, 2.73]], "born_charges_e": [{"site": "Ca", "mean": 2.33, "tensor": [[2.37, 0, 0], [0, 2.37, 0], [0, 0, 2.24]]}, {"site": "O", "mean": -1.57, "tensor": [[-1.68, 0, 0], [0, -1.68, 0], [0, 0, -1.34]]}, {"site": "H", "mean": 0.39, "tensor": [[0.41, 0, 0], [0, 0.41, 0], [0, 0, 0.35]]}, {"site": "Cl", "mean": -1.15, "tensor": [[-1.1, 0, 0], [0, -1.1, 0], [0, 0, -1.25]]}], "infrared_active_frequencies_cm-1": [152, 204, 330, 339, 659, 3746], "permittivity_that_each_adds": [1.53, 0.97, 0.17, 1.0, 0.28, 0.0], "other_optical_frequencies_cm-1": [70, 137, 138, 222, 338, 381, 660, 3752], "highest_polar_longitudinal_frequency_cm-1": 3752}, "ground_state": {"method": "r²SCAN", "program": "dft", "energy_above_hull_meV_per_atom": 0, "magnetic_order": "none"}, "notes_on_the_results": {"notes": ["Of the 3.94 that the ions add to the mean permittivity, 1.53 comes from the vibration at 152 cm⁻¹ (kinetic energy 62% Cl and 29% Ca), 1.00 from that at 339 cm⁻¹ (70% O and 27% Ca) and 0.97 from that at 204 cm⁻¹ (53% Cl and 47% Ca). The polar vibrations' mean frequency, weighted by what each adds and taken over inverse squares, is 198 cm⁻¹.", "The lowest optical vibration's kinetic energy is 50% Ca, 33% Cl and 16% O, and the highest one's 94% H."]}, "run_times": {"this_property": ["r²SCAN DFPT Γ-point phonons, permittivity and Born charges with their ground state (8 atoms, 108 k-points, further k-points of its own for the field's response): 23 s on 4 vCPUs (AMD EPYC)."]}}